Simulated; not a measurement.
{"material": "amorphous Zr₀.₈La₀.₂O₁.₆₃N₀.₁₈ on GaN", "family": "amorphous insulators on GaN and silicon carbide", "design": {"channel": "GaN", "host": "Zr", "guest": "La", "share": 0.2, "nitrogen": 0.1}, "what": "band alignment of amorphous Zr₀.₈La₀.₂O₁.₆₃N₀.₁₈ on GaN(0001)", "method": "The line-up is the mean of 10 stacks in r²SCAN, and the insulator's edges are the median of 6 vibrating cells in dielectric-dependent PBE0. All were quenched with the learned potential PET-MAD. The channel's edges are HSE06's, with spin–orbit coupling. The code is our DFT code, but for the channel's lattice and spin–orbit shift and the permittivity, which are VASP's. The interfaces are abrupt, with no interlayer. A stack has a gap if r²SCAN gives it over 0.3 eV at its one k-point. The others are averaged in, and the barriers are unsound if they are the majority. The optical permittivity is from r²SCAN in VASP.", "check_against_measurements": {"summary": "Barriers for holes were compared with 18 photoemission values from three groups, mostly of simple oxides on GaN. A change of insulator within one group's values was 0.63 eV off, against 1.03 eV for predicting no change, but among the metal oxides alone it was hardly better than predicting no change. Barriers for electrons failed the same check (1.6 eV off, no better than no change), and oxynitrides, the interface's own dipole and the other properties are unchecked.", "properties": {"barrier for holes": {"bar": "missed, with an error in a change of 0.63 eV, where 0.5 was allowed and predicting no change gives 1.03", "least_change_taken_as_resolved": "0.65 eV"}}, "failed": {"barrier for electrons": "an error in a change of 1.63 eV, against a bar of 0.50 and 1.60 for predicting no change"}}, "known_limit": "Against 12 measured cases on GaN and SiC, ten of this method's conduction edges were within about 0.8 eV, as often high as low. MgO's was about 3 eV too low, and that of an oxide of Al and Ti 1.5 eV too high. So a change in the barrier for electrons between insulators was no better than predicting none.", "caveats": ["By our own rule, a cell is partly crystallised if its cations' strongest Bragg peak is over half a perfect crystal's. Glassy ones have 0.15 to 0.4 of it, and some lie between.", "The hybrid's gaps of these glasses can miss those of real films by about 2 eV either way. Silica's is 9.9 eV against a measured 8.9 (Afanas'ev and Stesmans, 2000), and MgO's barriers on GaN are 2.3 eV for holes and 0.1 for electrons, against a measured 1.2 and 2.8 (Supardan and colleagues, 2019)."], "against_photoemission": "This very pair wasn't compared. In the check's ZrO₂ on GaN, the insulator's conduction edge over the channel's valence edge is 0.32 eV below one group's measured value, and the barrier for holes is 0.75 eV above one group's measured value. Nitrogen moves the valence edge, and this design may miss by another amount.", "percent_of_stacks_with_a_gap": 100.0, "channel_gap_ev": 3.154, "values": {"electron_barrier_ev": 1.146, "hole_barrier_ev": 0.318, "insulator_gap_ev": 4.618, "density_g_cm3": 5.471, "optical_permittivity": 4.767}, "standard_errors_of_sampling": {"electron_barrier_ev": 0.084, "hole_barrier_ev": 0.112, "insulator_gap_ev": 0.118, "density_g_cm3": 0.028, "optical_permittivity": 0.014}, "partly_crystallised_but_counted_with_the_rest": {"stacks": "0 of 10", "cells_of_the_glass": "0 of 6"}, "definitions": "The barrier for holes is the channel's valence edge less the insulator's, and that for electrons is the insulator's conduction edge less the channel's. By our own rule, the glass's valence edge passes over one filled level for every 20 anions, which in oxides usually puts it 0.2 to 0.7 eV under the highest, and with nitrogen can put it further. Its conduction edge passes over up to as many empty levels that are spread over fewer than ten atoms.", "run_times": ["r²SCAN and HSE06 on the channel's crystal in our DFT code (4 atoms): 11 s on 16 vCPUs (Intel Xeon).", "melt, quench and vibrations of the glass with PET-MAD, 6 runs (98 atoms): 2,996 to 3,980 s each on 4 vCPUs (AMD EPYC).", "r²SCAN relaxation of the glass in our DFT code, 6 runs (98 atoms): 224 to 874 s each on 16 vCPUs (Intel Xeon).", "levels of the glass in our DFT code, once with HSE06 and twice with dielectric-dependent PBE0, 6 runs (98 atoms): 295 to 595 s each on 16 vCPUs (Intel Xeon).", "melt and quench of the insulator on the channel with PET-MAD, 10 runs (275 atoms): 1,145 to 1,849 s each on 16 vCPUs (AMD EPYC).", "r²SCAN relaxation of the stack in our DFT code, 10 runs (365 atoms): 373 to 1,210 s each on 16 vCPUs (Intel Xeon)."]}